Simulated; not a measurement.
{"film": "amorphous In–Zn oxide (In:Zn = 1:1)", "defect": "one added H", "method": "Plane-wave PAW DFT in VASP 6.6.1, with the potentials In_d, Ga_d_GW, Zn, O and H, at 450 eV, in a periodic amorphous cell of about 72 metal atoms, made self-consistent at the one k-point (¼, ¼, ¼). Each run begins with a rough one in PBEsol, which in a charged cell gives a BRMIX warning, as it starts from neutral atoms. Every run is a single point at a structure that r²SCAN relaxed in our DFT code, in a cell that a learned potential had quenched. A defect's structure is a minimum from a search about one site. It needn't be the lowest there, nor its charge the stable one. The cell has one defect for about 100 O, and a uniform background cancels any charge. Its O are matched to the perfect film's by the least movement, which also names any vacant site, and a distance from the defect is from the nearest of that site and its H. r²SCAN and LAK are meta-GGAs, and HSE06 is a screened hybrid. A quadrupole coupling, as NMR sees it, is C_Q = eQV_zz/h, where V_zz is the largest principal value in size of the electric field gradient at the nucleus, with the atoms at rest and no spin. η is that tensor's asymmetry, from 0 to 1, and near 1 the sign of C_Q means little. Q is 2.85783 for ²H, −25.58 for ¹⁷O, 772 for ¹¹⁵In, 107 for ⁷¹Ga and 122 for ⁶⁷Zn, in mb (Pyykkö, Mol. Phys. 116, 1328, 2018), the last good to 8%. The cores are frozen, so their polarisation is left out. The atoms described are any H, any hydroxyl's O, the nearest metal to any H on metal and, where electrons are trapped, the nearby metal or pair of metals whose spheres gain most s electrons in r²SCAN. Beside an H, those must also match the metals that hold the electrons in our DFT code. If that leaves no O or no metal, the most changed one is added, which is that within 4 Å whose 1s level the defect moves most, up or down. In, Ga and Zn count as bonded to O within 2.65, 2.35 and 2.5 Å, and to H within 2.45, 2.2 and 2.25, and H to O within 1.3.", "film's_making": "The film is modelled by 7 cubic, periodic and stoichiometric cells of 162 atoms, with no surface and no hydrogen of their own. A learned potential cooled each from a melt, at 10 K/ps from 1,900 to 700 K, at no pressure. 5 more of this film's cells were dropped for beginning to crystallise. r²SCAN relaxed the cells to zero pressure, though a cube keeps a shear stress of about 1 GPa, and aged them: it put a vacancy (neutral, and +2) or a proton at each O, or a hydride beside each metal atom, relaxed, undid that and relaxed again, and kept any form that was over 0.04 eV lower with no O–O or metal–metal bond. A wider search can still find lower ones. A sputtered or ALD film isn't made so, and its structure may differ.", "known_errors": "Against PySCF's r²SCAN with all electrons in 11 small molecules, the gradients at In, Ga and Zn were on average 10 to 12% too small with the usual potentials, and 2 to 4% with semicore ones, which free the next s and p shells. With either they were about 4% too small at O, and 3% too large at H. In four cells of amorphous InGaZnO₄, semicore potentials raised In's by 10%, Ga's by 9% and Zn's by 4%. No value here is corrected for that. In five defects' cells with the usual potentials, a cutoff of 600 eV or four k-points moved an element's in r²SCAN by under 1% on average. No larger cell was tried, and no second code has repeated a film.", "lab_check": "Against seven measured couplings of Zn, Ga and O in crystalline oxides and hydroxides, r²SCAN's median miss was 20%, which misses our bar of 15%, LAK's 20% and HSE06's 18%. r²SCAN's were 20 to 26% too small at three Ga, 43% at the one Zn, and up to 17% too large at three O. With semicore potentials, which we tried afterwards, its median miss was 18%. We found none at In or H, or in a film.", "series": "Quadrupole couplings: added H atoms in amorphous In–Zn oxide (In:Zn = 1:1)", "cell": {"name": "cell 4, site 126", "atoms_with_no_defect": "In36 Zn36 O90", "side_Å": 12.76, "film's_density_g/cm³": 6.32}, "charge": "−1", "hydrogen_is": "H on metal", "atoms_within_4_Å_of_the_defect_or_described_below,_by_their_numbers_in_this_cell,_xyz_in_Å": "H 162: 0.00 0.00 0.00; In 14: 0.86 1.51 0.56; In 33: -0.59 0.18 -1.94; O 84: 0.36 -1.66 -1.65; O 123: -1.48 -1.22 1.49; O 99: 0.63 2.01 -1.49; O 150: -2.52 0.67 -0.95; O 92: 0.53 0.97 2.56; O 74: -1.28 2.35 0.82; In 7: -0.32 -2.84 -0.02; In 27: -2.58 0.62 1.18; O 113: 2.91 0.24 0.52; In 8: 0.18 -1.03 2.83; O 126: 1.12 -2.53 1.44; Zn 51: 2.20 -1.82 -2.10; Zn 53: -2.23 2.72 -0.87; In 17: 3.05 -1.72 1.33; O 143: -2.10 -0.86 -3.02; O 146: 2.29 2.79 1.46; In 9: -3.51 -1.38 -1.14; O 95: -2.27 -3.08 -0.93; O 149: 2.94 -0.10 -2.67", "about_this_form": ["This form came from a search for H on metal, which usually isn't the lowest at this charge: in r²SCAN a hydroxyl beside a metal–metal bond is often lower."], "nuclei": [{"nucleus": "²H of atom 162", "is": "an H on metal", "neighbours_(and_how_many_O_each_metal_has)": "In at 1.82 Å (5 O), In at 2.04 Å (5 O); nearest O at 2.37 and 2.43 Å", "C_Q_MHz": {"r²SCAN": 0.043, "LAK": 0.044, "HSE06": 0.044}, "η": {"r²SCAN": 0.64, "LAK": 0.64, "HSE06": 0.64}}, {"nucleus": "¹⁷O of atom 84", "is": "the most changed O within 4 Å", "neighbours_(and_how_many_O_each_metal_has)": "Zn at 1.90 Å (4 O), In at 2.10 Å (5 O), In at 2.12 Å (6 O)", "from_the_defect_Å": 2.37, "in_the_perfect_film": "Zn at 1.93 Å (4 O), In at 2.07 Å (5 O), In at 2.10 Å (6 O)", "moved_from_there_Å": 0.45, "in_the_perfect_film_in_r²SCAN": {"C_Q_MHz": 4.87, "η": 0.3}, "C_Q_MHz": {"r²SCAN": 5.3, "LAK": 5.01, "HSE06": 5.56}, "η": {"r²SCAN": 0.27, "LAK": 0.27, "HSE06": 0.29}}, {"nucleus": "¹¹⁵In of atom 14", "is": "the nearest metal to an H on metal", "neighbours": "O at 2.10, 2.12, 2.13, 2.31 and 2.41 Å; H at 1.82 Å; nearest metal Zn at 3.11 Å", "from_the_defect_Å": 1.82, "in_the_perfect_film": "O at 2.01, 2.03, 2.10, 2.27 and 2.36 Å; nearest metal Zn at 3.08 Å", "moved_from_there_Å": 0.12, "in_the_perfect_film_in_r²SCAN": {"C_Q_MHz": -411, "η": 0.67}, "C_Q_MHz": {"r²SCAN": 328, "LAK": 329, "HSE06": 342}, "η": {"r²SCAN": 0.51, "LAK": 0.5, "HSE06": 0.53}}], "other_atoms_within_4_Å": {"columns": "the atom (and its neighbours), its distance from the defect in Å, C_Q in MHz in the perfect film in r²SCAN, the same here in r²SCAN, LAK and HSE06, and η here in r²SCAN", "rows": ["In 33 (5 O and 1 H, was 5 O) 2.04 -200 167 166 176 0.45", "O 123 (In3Zn) 2.43 -1.42 -1.48 -1.46 -1.62 0.92", "O 99 (In3Zn, was In3) 2.57 4.69 2.15 2.02 2.32 0.56", "O 150 (In3Zn) 2.77 2.98 2.98 2.82 3.11 0.91", "O 92 (In3) 2.79 5.04 3.69 3.39 3.92 0.70", "O 74 (In2Zn2) 2.80 -1.00 -1.26 -1.29 -1.34 0.74", "In 7 (6 O) 2.85 244 253 252 265 0.51", "In 27 (6 O) 2.90 -90 116 115 122 0.82", "O 113 (In2Zn2) 2.96 -1.64 -1.72 -1.64 -1.86 0.74", "In 8 (6 O) 3.02 -193 -200 -200 -209 0.69", "O 126 (In4) 3.12 -2.26 -2.50 -2.25 -2.69 0.39", "Zn 51 (4 O) 3.54 14.7 14.7 14.9 15.1 0.94", "Zn 53 (4 O) 3.62 23.1 21.8 22.2 22.1 0.56", "In 17 (6 O) 3.75 -127 -132 -131 -140 0.31", "O 143 (In3Zn) 3.78 2.35 2.30 2.12 2.46 0.74", "O 146 (In3Zn) 3.90 2.81 2.79 2.61 2.93 0.58", "In 9 (6 O) 3.94 -177 -168 -168 -176 0.62", "O 95 (In4) 3.94 -1.62 -1.67 -1.61 -1.76 0.65", "O 149 (In2Zn2) 3.98 2.09 2.09 1.95 2.21 0.71"]}, "run_times": ["r²SCAN ground state, with core levels and field gradients, in VASP, 2 runs (162 to 163 atoms): 439 to 868 s each on 16 vCPUs (AMD EPYC, Intel Xeon).", "LAK ground state, with core levels and field gradients, in VASP (163 atoms): 970 s on 16 vCPUs (AMD EPYC).", "HSE06 ground state, with core levels and field gradients, in VASP (163 atoms): 2,615 s on 16 vCPUs (AMD EPYC)."]}